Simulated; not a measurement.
{"formula": "OsOCl2", "space_group": "Immm", "property": "one free layer's structure and bands, and the energy to peel it off the crystal", "method": {"name": "r²SCAN+rVV10, with HSE06 for the gap that is marked so", "program": "dft", "known_error": "Layers with moments or a Hubbard U are all but untested against measurement, and in our tests of r²SCAN+rVV10 on others its exfoliation energies lay within the wide scatter of measurements for three crystals and 35% under the one measurement for a fourth, the gaps of 11 monolayers were on average a fifth narrower than tunnelling spectra give on a substrate (which itself narrows them), and the ionisation energies of three dichalcogenides were within 0.15 eV of the usual values on a substrate, so that with the narrow gaps their affinities came out 0.4 to 0.6 eV too large, while wide-gap BN's ionisation energy was 1.5 eV too small. Those tests were all without HSE06."}, "notes": ["The gap is called direct or indirect in the zone of the layer's magnetic cell.", "Here k is in the reciprocal vectors of the layer's cell.", "The layer's values leave out spin–orbit coupling, which can narrow a gap by several tenths of an eV, and move its edges, where they have Os states.", "The free layer keeps the order of spins that it has within the crystal, and no other was tried.", "The shortest contact between the crystal's layers is Cl–Cl.", "The layer was relaxed with about 14 Å of vacuum between its images, keeping its symmetry, and wasn't tested for distortions or unstable vibrations. Its cell is converged to about 0.3% by its stress, with any steps made between relaxations in fixed cells.", "The space group and the ground state are the bulk crystal's, as are the sizes of the errors in the later notes, though their warnings about the method hold for the layer too.", "The remaining notes are on the crystal's structure and ground state.", "Without a U, the gap in r²SCAN+rVV10 of a compound with moments on an open d shell can be several times too narrow.", "r²SCAN+rVV10 can choose the wrong magnetic order, or give one to a crystal that really has none."], "caution": "Some of these results are doubtful; see the notes after them.", "values": {"exfoliation_energy_meV_per_Å2": 18.4, "exfoliation_energy_meV_per_atom": 61, "layer_band_gap_eV": 0.73, "layer_gap_is_direct": null, "layer_least_direct_gap_eV": 0.74, "layer_least_direct_gap_at": "k = (0.5, 0)", "layer_band_gap_hse06_eV": 1.96, "layer_ionisation_energy_eV": 5.51, "layer_electron_affinity_eV": 4.78, "layer_magnetic_order": "antiferromagnetic", "layer_thickness_between_outermost_nuclei_Å": 3.19, "layer_strain_when_freed_percent": {"least": -0.8, "greatest": 0.0}, "layer_spacing_in_the_crystal_Å": 5.5, "shortest_contact_between_layers_Å": 3.48}, "structure": {"free_layer": {"layer_group_in_its_standard_setting": "pmmm", "cell": {"a": 5.131, "b": 5.131, "gamma": 92.07}, "columns": ["element", "x", "y", "height_Å", "moment_within_its_sphere_μB"], "atoms": [["Os", 0.0, 0.0, 0.0, 0.4], ["Os", 0.5, 0.5, 0.0, -0.4], ["O", 0.25, 0.75, 0.0, 0.0], ["O", 0.75, 0.25, 0.0, 0.0], ["Cl", 0.25, 0.25, -1.593, 0.0], ["Cl", 0.75, 0.75, -1.593, 0.0], ["Cl", 0.25, 0.25, 1.593, 0.0], ["Cl", 0.75, 0.75, 1.593, 0.0]], "relaxed_in": "r²SCAN+rVV10"}, "bulk_crystal": {"cell": {"a": 3.59, "b": 3.694, "c": 10.991}, "sites": [["Os", "2a", 0, 0, 0], ["O", "2d", 0.5, 0, 0.5], ["Cl", "4j", 0.5, 0, 0.1435]], "relaxed_in": "r²SCAN+rVV10", "starting_structure": "a calculated one from the Materials Project"}}, "ground_state": {"method": "r²SCAN+rVV10", "program": "dft", "energy_above_hull_meV_per_atom": 0, "magnetic_order": "antiferromagnetic"}, "notes_on_the_results": {"notes": ["The layer's gap comes out indirect, with its valence top at a point near k = (0.39, −0.1) and its conduction bottom at k = (0.5, 0), but by under 0.1 eV, too little for the method to settle.", "In HSE06, by the DFT code, at the same positions and without spin–orbit coupling, the layer's gap is 1.96 eV. The crystal's gap in HSE06 is 1.84 eV.", "In the DFT code's r²SCAN+rVV10, the layer's gap is 0.78 eV with spin–orbit coupling and 0.81 eV without. These runs didn't find the layer's own gap again, even without the coupling. The run with it may have ended in another magnetic state. The run with the coupling was started with the spins along the layer's normal.", "A gap from a run that may have left the layer's magnetic state isn't given as a value.", "The cell given is the layer's magnetic one, with 2 times the area of its chemical cell.", "The remaining notes are on the crystal's structure and ground state.", "The ground state leaves out spin–orbit coupling, which is strong on Os, and can change or remove the moments, and with them the order and any gap.", "By the formula's charges, its Os has four 5d electrons, and in an octahedron spin–orbit coupling usually leaves such an ion with no moment (J = 0). So the real crystal may well have no moments on Os, and no order of them. In our tests K₂OsBr₆ and Ba₂YIrO₆ kept their moments even with the coupling, though both are really non-magnetic (Warzanowski et al., doi:10.1103/PhysRevB.108.125120, 2023; and Hammerath et al., arXiv:1707.06027, 2017)."]}, "run_times": {"this_property": ["r²SCAN+rVV10 single point, 3 runs (8 atoms, 252 k-points, spin-polarised): 9 to 11 s each on 16 vCPUs (AMD EPYC), summing to 30 s.", "r²SCAN+rVV10 single point, 2 runs (8 atoms, 36 k-points, spin-polarised, cell with vacuum): 10 to 15 s each on 4 vCPUs (AMD EPYC).", "r²SCAN+rVV10 relaxation in a fixed cell, 4 runs (8 atoms, 36 k-points, spin-polarised, cell with vacuum, 4 steps): 7 to 11 s each on 16 vCPUs (AMD EPYC), summing to 37 s.", "r²SCAN+rVV10 single point with band energies, 4 runs (8 atoms, 36 k-points, spin-polarised, cell with vacuum): from 8 s (bands at 14 k-points) to 14 s (bands at 62 k-points) on 16 vCPUs (AMD EPYC), summing to 44 s.", "r²SCAN+rVV10 single point with band energies (8 atoms, 32 k-points, bands at 11 k-points, spin-polarised, cell with vacuum): 17 s on 4 vCPUs (AMD EPYC).", "HSE06 single point with band energies, 2 runs (8 atoms, spin-polarised): 15 s (48 k-points, bands at 3 k-points) and 26 s (16 k-points, bands at 2 k-points, cell with vacuum) on 16 vCPUs (AMD EPYC).", "r²SCAN+rVV10+SOC single point with band energies (8 atoms, 32 k-points, bands at 11 k-points, cell with vacuum): 64 s on 16 vCPUs (AMD EPYC).", "Together these used 60 vCPU-minutes."]}}